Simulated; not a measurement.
{"formula": "Sc2Pt2InGa3", "space_group": "Cm", "property": "relaxed structure and formation energy", "method": {"name": "r²SCAN", "program": "dft", "known_error": "On alloys and other crystals with few anions or none in our tests, it missed measured formation enthalpies by 0.05 eV per atom and volumes by 1.5% on average. Its competing phases and elements may have used any of our builds. Put on one zero, their energies agreed within 0.13 meV per atom in nine of ten, but about one magnetic run in fifty ended in another state."}, "notes": ["A learned potential took the relaxation's first steps, and DFT finished it. No distortion of lower symmetry was looked for, except any that an order of spins or orbitals brings, so the crystal may be unstable against one.", "The values with spin–orbit coupling rest on a further run, with no atom moved. All the others leave it out.", "The hull is built from a list of measured and predicted phases of these elements, in the same method. Most of those were relaxed by a learned potential and then loosely by DFT, which in a few left the potential's cell as it was.", "In our tests the cohesive energies of 22 transition metals missed by 0.4 eV per atom on average, and a compound carries its elements' errors in proportion.", "The states at the Fermi level are averaged over about 0.1 eV.", "A label such as Sc1 counts that element's sites, in the structure's order.", "The formation energy is relative to hcp Sc (ferromagnetic in r²SCAN, unlike the real metal; the moments lower that metal by about 40 meV per Sc atom), fcc Pt, tetragonal In and α-Ga.", "Our list of phases has no other structure of this formula, so none was compared."], "values": {"formation_energy_eV_per_atom": -0.893, "energy_above_hull_meV_per_atom": 27, "cohesive_energy_eV_per_atom": 4.68, "band_gap_eV": 0.0, "states_at_fermi_level_per_eV_per_atom": 0.35, "unenhanced_sommerfeld_coefficient_mJ_per_K2_per_mol_of_atoms": 0.83, "density_g_per_cm3": 9.38, "volume_Å3_per_atom": 17.8, "magnetic_order": "none", "formation_energy_with_spin_orbit_eV_per_atom": -0.886, "band_gap_with_spin_orbit_eV": 0.0, "states_at_fermi_level_with_spin_orbit_per_eV_per_atom": 0.36, "dimensions_of_bonding": 3, "is_polar": true, "nearest_neighbours_Å": {"Pt–Ga": 2.56, "Pt–In": 2.7, "Sc–Pt": 2.78}, "neighbours": {"Sc1": "4 Pt (1 at 2.78, 2 at 3.03 and 1 at 3.31 Å), 8 Ga at 2.84 to 3.45 Å, 2 In at 3.07 Å and 1 Sc at 3.57 Å", "Sc2": "3 Pt (1 at 2.89 and 2 at 2.95 Å), 7 Ga at 2.94 to 3.29 Å, 3 In (1 at 3.27 and 2 at 3.28 Å) and 1 Sc at 3.57 Å [1 more Pt at 3.42 Å]", "Pt1": "5 Ga (3 at 2.57 and 2 at 2.63 Å), 1 In at 2.70 Å and 3 Sc (1 at 2.78 and 2 at 3.03 Å)", "Pt2": "4 Ga (1 at 2.56, 1 at 2.57 and 2 at 2.58 Å), 2 In at 2.76 Å and 4 Sc (1 at 2.89, 2 at 2.95 and 1 at 3.31 Å)", "In": "3 Pt (1 at 2.70 and 2 at 2.76 Å), 4 Ga (1 at 2.73, 1 at 2.79 and 2 at 3.18 Å) and 5 Sc (2 at 3.07, 1 at 3.27 and 2 at 3.28 Å)", "Ga1": "3 Pt (1 at 2.57 and 2 at 2.58 Å), 1 Ga at 2.60 Å, 1 In at 2.79 Å and 5 Sc (2 at 2.84, 1 at 3.08 and 2 at 3.29 Å)", "Ga2": "3 Pt (1 at 2.56 and 2 at 2.57 Å), 2 Ga at 2.60 and 2.71 Å and 5 Sc (2 at 2.94, 1 at 3.10 and 2 at 3.17 Å)", "Ga3": "3 Pt (1 at 2.57 and 2 at 2.63 Å), 1 Ga at 2.71 Å, 3 In (1 at 2.73 and 2 at 3.18 Å) and 5 Sc (2 at 3.06, 1 at 3.11 and 2 at 3.45 Å)"}, "shortest_distances_of_other_pairs_Å": {"Pt–Pt": 3.95}, "lowest_mixture_of_other_formulas": [{"formula": "ScPtGa", "space_group": "Pnma", "share_of_atoms": 0.281, "formation_energy_eV_per_atom": -1.152, "structure_is_from": "the Materials Project"}, {"formula": "Sc3PtGa5", "space_group": "P-62m", "share_of_atoms": 0.281, "formation_energy_eV_per_atom": -0.868, "structure_is_by_analogy": true}, {"formula": "ScPtGa2", "space_group": "Cmcm", "share_of_atoms": 0.25, "formation_energy_eV_per_atom": -0.954, "structure_is_by_analogy": true}, {"formula": "PtIn2", "space_group": "Fm-3m", "share_of_atoms": 0.188, "formation_energy_eV_per_atom": -0.608, "structure_is_from": "the Materials Project"}], "energy_above_that_mixture_meV_per_atom": 27}, "structure": {"cell": {"a": 9.859, "b": 4.255, "c": 6.789, "beta": 90.88}, "sites": [["Sc", "2a", 0, 0, 0], ["Sc", "2a", 0.1664, 0, 0.5367], ["Pt", "2a", 0.2819, 0, 0.0139], ["Pt", "2a", 0.8737, 0, 0.5451], ["In", "2a", 0.4602, 0, 0.3201], ["Ga", "2a", 0.4512, 0, 0.73], ["Ga", "2a", 0.7064, 0, 0.8298], ["Ga", "2a", 0.7287, 0, 0.2274]], "relaxed_in": "r²SCAN", "before_relaxation": {"source": "a calculated one from the Open Quantum Materials Database", "space_group": "Cm", "cell": {"a": 9.935, "b": 4.282, "c": 6.833, "beta": 90.9}, "sites": [["Sc", "2a", 0, 0, 0], ["Sc", "2a", 0.1651, 0, 0.5344], ["Pt", "2a", 0.2806, 0, 0.0118], ["Pt", "2a", 0.8734, 0, 0.543], ["In", "2a", 0.4599, 0, 0.3176], ["Ga", "2a", 0.4503, 0, 0.7292], ["Ga", "2a", 0.7055, 0, 0.8261], ["Ga", "2a", 0.7276, 0, 0.2252]]}}, "notes_on_the_results": {"notes": ["No lower state came from starting with parallel or opposed spins."]}, "run_times": {"relaxation_and_ground_state": ["The learned potential PET-MAD, first guess at the structure, which DFT may not use (8 atoms): 13 s on 4 vCPUs (AMD EPYC).", "r²SCAN single point, 9 runs (8 atoms): from 14 s (288 k-points, light settings) to 32 s (240 k-points, spin-polarised, light settings) on 4 vCPUs (AMD EPYC), summing to 3.3 min.", "r²SCAN single point, 5 runs: from 12 s (8 atoms, 576 k-points) to 34 s (16 atoms, 144 k-points, spin-polarised, light settings) on 16 vCPUs (AMD EPYC), summing to 1.9 min.", "r²SCAN relaxation (8 atoms, 288 k-points, 5 steps): 20 s on 16 vCPUs (AMD EPYC).", "r²SCAN single point with band energies (8 atoms, 320 k-points, bands at 424 k-points): 16 s on 16 vCPUs (AMD EPYC).", "r²SCAN single point with density of states (8 atoms, 144 k-points, 1,152-point k-mesh for the density of states): 16 s on 16 vCPUs (AMD EPYC).", "r²SCAN+SOC single point with density of states (8 atoms, 144 k-points, 1,152-point k-mesh for the density of states): 40 s on 16 vCPUs (AMD EPYC).", "Together these used 69 vCPU-minutes."]}}